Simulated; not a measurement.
{"formula": "Sr2PtGe3", "space_group": "Fmmm", "property": "core-level binding energy in X-ray photoemission", "of": {"line": "Pt 4f7/2"}, "method": {"name": "HSE06 without the valence electrons' spin–orbit coupling, with a core electron lifted to the Fermi level on one atom in a supercell of 48 atoms, and the valence electrons relaxed (ΔSCF)", "program": "dft", "known_error": "In our tests without moments, this calculation in HSE06 put 15 measured lines of elements past Ti too low by 0.4 to 2.8 eV, so only differences between one element's crystals should be set against measurements."}, "notes": ["The energies are the calculation's own, with no measured line to set their scale. In the supercell, the DFT code's search for a lower state of the electrons was off. Satellites, vibrations and surfaces are left out."], "values": {"binding_energy_from_the_fermi_level_eV": 70.28, "counted_from": "the Fermi level"}, "structure": {"cell": {"a": 8.559, "b": 9.272, "c": 14.833}, "sites": [["Sr", "8f", 0.25, 0.25, 0.25], ["Sr", "8h", 0, 0.2458, 0], ["Pt", "8i", 0, 0, 0.167], ["Ge", "8i", 0, 0, 0.3313], ["Ge", "16n", 0.2474, 0, 0.0846]], "relaxed_in": "r²SCAN", "starting_structure": "a calculated one from the Alexandria database"}, "ground_state": {"method": "r²SCAN", "program": "dft", "energy_above_hull_meV_per_atom": 0, "magnetic_order": "none"}, "notes_on_the_results": {"notes": ["The same calculation in plain r²SCAN gives 71.43 eV. Part of that difference is the core's own, and alike in all of the element's crystals."]}, "run_times": {"this_property": ["HSE06 single point (12 atoms, 96 k-points): 72 s on 16 vCPUs (Intel Xeon).", "HSE06 ΔSCF core-level binding energy from a ground state and a spin-polarised core-hole run (48 atoms, 24 k-points): 37 min on 32 vCPUs (AMD EPYC).", "r²SCAN single point (12 atoms, 96 k-points): 20 s on 4 vCPUs (Intel Xeon).", "r²SCAN ΔSCF core-level binding energy from a ground state and a spin-polarised core-hole run (48 atoms, 24 k-points): 5.7 min on 16 vCPUs (Intel Xeon).", "Together these used 22 vCPU-hours."]}}